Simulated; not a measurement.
{"formula": "ZnIn2Te2Se2", "space_group": "P1", "property": "dielectric response", "method": {"name": "r²SCAN perturbation theory for the field, and r²SCAN+rVV10 finite displacements for the vibrations, at 0 K", "program": "dft", "known_error": "In our tests against measurements, in r²SCAN, electronic permittivities of main-group and closed-shell compounds were typically 4% too high (65 crystals), and static ones under 20 were 4% off (85, mostly measured at room temperature)."}, "notes": ["In our tests on crystals that have gaps under 1.5 eV and no Pb or Bi, the electronic permittivity was up to 40% off.", "The indices and the reflectance, at normal incidence, hold well below the gap and above the vibrations, and the polarisability is by Clausius and Mossotti's relation. A single permittivity is a mean over directions, and the single index and the reflectance follow from the mean electronic permittivity. The principal indices are listed lowest first, and the birefringence is their spread.", "Tensors have x along a and y in the plane of a and b, and a Born tensor is that of the atom at its site's listed position, with a row for each direction of the field. An element's sites are numbered in the structure's order.", "The listed frequencies are harmonic, at Γ and transverse, with each degenerate set given once. Stability away from Γ wasn't calculated.", "The static permittivity is for a cell that keeps its shape, so it leaves out any part from a piezoelectric strain.", "The values leave out spin–orbit coupling.", "The remaining notes are on the crystal's structure and ground state.", "The gap in r²SCAN+rVV10 is typically 20 to 30% too narrow, by our tests.", "With spin–orbit coupling a gap in r²SCAN+rVV10 is usually too narrow, so it needn't be nearer the real one than the gap without."], "caution": "Some of these results are doubtful; see the notes after them.", "structure": {"cell": {"a": 5.873, "b": 5.975, "c": 7.273, "alpha": 113.28, "beta": 113.78, "gamma": 89.95}, "sites": [["Zn", "1a", 0, 0, 0], ["In", "1a", 0.5018, 0.4708, 0.0062], ["In", "1a", 0.7307, 0.2332, 0.5034], ["Te", "1a", 0.1323, 0.6365, 0.7302], ["Te", "1a", 0.9264, 0.8531, 0.2739], ["Se", "1a", 0.344, 0.367, 0.2568], ["Se", "1a", 0.6118, 0.0805, 0.7504]], "relaxed_in": "r²SCAN+rVV10", "starting_structure": "a calculated one from the Open Quantum Materials Database"}, "values": {"static_permittivity": 11.1, "electronic_permittivity": 7.89, "ionic_permittivity": 3.22, "refractive_index": 2.81, "principal_refractive_indices": [2.768, 2.779, 2.881], "birefringence": 0.113, "reflectance_below_the_gap": 0.226, "electronic_polarisability_Å3_per_formula_unit": 35.0, "static_permittivity_tensor": [[10.7, 0, 0.1], [0, 11.0, -0.1], [0.1, -0.1, 11.7]], "electronic_permittivity_tensor": [[7.72, 0.04, -0.02], [0.04, 7.99, -0.32], [-0.02, -0.32, 7.97]], "born_charges_e": [{"site": "Zn", "mean": 2.09, "tensor": [[2.1, 0.41, 0.03], [-0.42, 2.18, -0.03], [-0.1, -0.01, 1.98]]}, {"site": "In1", "mean": 2.79, "tensor": [[2.82, -0.59, 0.02], [0.6, 2.87, -0.02], [0.12, 0.04, 2.68]]}, {"site": "In2", "mean": 2.81, "tensor": [[2.61, 0.2, -0.01], [-0.22, 2.59, -0.01], [0.03, 0.05, 3.22]]}, {"site": "Te1", "mean": -1.61, "tensor": [[-1.68, 0.46, -0.31], [0.47, -1.51, -0.52], [-0.37, -0.5, -1.65]]}, {"site": "Te2", "mean": -1.68, "tensor": [[-1.53, -0.48, 0.26], [-0.45, -1.75, -0.35], [0.31, -0.32, -1.74]]}, {"site": "Se1", "mean": -2.19, "tensor": [[-2.08, -0.41, -0.56], [-0.46, -2.26, 0.57], [-0.35, 0.46, -2.23]]}, {"site": "Se2", "mean": -2.2, "tensor": [[-2.23, 0.41, 0.58], [0.47, -2.11, 0.37], [0.37, 0.28, -2.27]]}], "infrared_active_frequencies_cm-1": [58, 58, 68, 74, 76, 91, 117, 146, 155, 164, 167, 172, 176, 188, 194, 196, 202, 207], "permittivity_that_each_adds": [0.05, 0.06, 0.07, 0.01, 0.04, 0.39, 0.0, 0.1, 0.01, 0.38, 0.36, 0.24, 0.11, 0.52, 0.21, 0.03, 0.5, 0.13], "other_optical_frequencies_cm-1": [], "highest_polar_longitudinal_frequency_cm-1": 225}, "ground_state": {"method": "r²SCAN+rVV10", "program": "dft", "energy_above_hull_meV_per_atom": 10, "magnetic_order": "none"}, "notes_on_the_results": {"notes": ["The least direct gap is only 1.24 eV in r²SCAN+rVV10, whose gaps are usually too narrow, so the electronic permittivity and the figures that grow with it may be too large. In our tests r²SCAN's ε∞ was 7% above measurement in GaAs, but 29% in Cu₂O, whose band edge has d states.", "Of the 3.22 that the ions add to the mean permittivity, 0.52 comes from the vibration at 188 cm⁻¹ (kinetic energy 53% Se and 37% In), 0.50 from that at 202 cm⁻¹ (57% Se, 30% In and 13% Zn) and 0.39 from that at 91 cm⁻¹ (43% In, 40% Se and 15% Te). The polar vibrations' mean frequency, weighted by what each adds and taken over inverse squares, is 136 cm⁻¹. That leaves out those under 58 cm⁻¹, which together add only 0.05.", "The lowest optical vibration's kinetic energy is 39% Te, 38% In and 15% Se, and the highest one's 59% Se, 22% Zn and 15% In."]}, "run_times": {"this_property": ["r²SCAN+rVV10 finite-difference Γ-point phonons with their ground state (7 atoms, 150 k-points): 5.6 min on 16 vCPUs (AMD EPYC).", "r²SCAN DFPT permittivity and Born charges with their ground state (7 atoms, 150 k-points, 567-point k-mesh for the density and further k-points of its own for the field's response): 3.6 min on 16 vCPUs (AMD EPYC).", "Together these used 2.5 vCPU-hours."]}}